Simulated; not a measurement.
{"formula": "GeSi", "crystal": "ordered SiGe", "space_group": "F-43m", "property": "how much a point defect lowers the lattice thermal conductivity", "of": {"defect": "La on Ge's site", "site": "4a (0, 0, 0)", "charge": -1, "unpaired_electrons": 0, "guest's_distance_from_that_site_in_r²SCAN_Å": 1.08, "masses_amu": {"La": 138.9, "Ge": 72.6}, "1e20_per_cm3_as_percent_of_the_atoms": 0.21}, "series": ["Defects on Ge's site in ordered SiGe, at a charge of −1, as scatterers of heat", "La on Ge's site in ordered SiGe, at each charge, as a scatterer of heat", "La on Ge's site in different crystals, at a charge of −1, as a scatterer of heat"], "method": {"programs": "VASP 6.6.1 for the forces, phono3py 4.13 for three-phonon scattering and the Boltzmann equation, FourPhonon 1.3 for four-phonon scattering, and our own scripts for the sum over the three lowest branches, isotope scattering (by Tamura's formula), relaxations, force constants and T-matrix", "steps": ["The defect's spin and starting structure were taken from a separate search of ours in VASP, among several structures. By that search's energies in r²SCAN, set against HSE06's band edges, this is its stable charge for Fermi levels from 0.48 to 1.09 eV above the valence-band top, in a gap of 1.09 eV.", "It was relaxed in r²SCAN in supercells of 64 and 216 sites, and from r²SCAN's structure in HSE06 and in PBEsol in 64, each at that method's own lattice constants, in a uniform background charge. Since one k-point can distort a defect in the small supercell, r²SCAN relaxed it there with 4 symmetric ones, and the force that one alone then leaves was taken out of the other two methods' relaxations. Its distances and stretching constants are given for the large supercell in r²SCAN, and for the small one in the other two.", "In each of those, force constants were calculated for the guest and its first neighbours, and for any far-moved or spin-bearing atoms and their neighbours, by moves of ±0.02 Å, with symmetry used for equivalent atoms. In r²SCAN's small supercell that was done for the nearest 21 atoms, out to about the second neighbours, and every method takes the outer ones' part from there. HSE06 and PBEsol take the change from the small supercell to the large one from r²SCAN. Further out, to about 11 Å, the change in the force constants comes from the defect's strain and the pure crystal's third-order constants.", "Each phonon's rate of scattering is the T-matrix's, which holds to all orders for one defect in an endless crystal (after Mingo and others, 2010). It's averaged over the defect's orientations, multiplied by the concentration, and added to the phonon's other rates. A rate that is given for a frequency is a weighted mean over the phonons within about 12% of it, each scaled to it as the fourth power (or within about 20% and as the square, for the pure crystal's). So near a sharp resonance it can be far from the rate at that very frequency. Mass and bonds interfere, so their separate parts don't add up to the whole. A resonance here is a frequency at which one scattering channel's phase shift rises through an odd multiple of π/2, where that channel scatters as strongly as it can. It may be sharp or very broad, and is counted only if the shift goes on by at least 0.1π before it falls back. The shifts are found with the crystal's spectrum smoothed over about 0.2% of its highest frequency, so a resonance that needs a sharper feature of that spectrum, such as a flat band's edge, isn't counted. In 200 tests on coarser grids of frequencies and wavevectors, 96% gave the same result within 3%. In the others the lowest resonance moved by up to 60%, or was found on only one grid.", "The pure crystal was relaxed in each method, at 0 K and with no thermal expansion. HSE06's was relaxed in r²SCAN with the hybrid's change in the forces and stress added, as found in a supercell of 64 atoms.", "Its harmonic force constants come from moving each atom by ±0.02 Å, in r²SCAN in a supercell of 216 atoms. HSE06's and PBEsol's are those, plus the method's own difference from r²SCAN in 64 atoms. Each supercell has one k-point, away from Γ, and a cutoff of 420 eV. The host's Ge has its d shell in the PAW core. The dipoles' long-range part has VASP's Born charges in PBEsol, and the electronic permittivity in r²SCAN from our DFT code.", "Its third- and fourth-order constants were fitted to the forces in small, randomly shaken supercells, in r²SCAN and in PBEsol. HSE06 has no fit of its own. It takes r²SCAN's, with the third order multiplied by 1.01, the ratio of the two methods' cubic forces in one shaken supercell.", "The conductivity is the lattice's alone, with three-phonon, four-phonon and natural isotope scattering, and is a mean over directions unless one is named. Relaxation times were summed over a mesh of 29,791 wavevectors, except in the three lowest branches, which our own script summed over 6,000 distinct ones that crowd towards Γ. There the three- and four-phonon rates are interpolated, with the three-phonon ones near Γ calculated on meshes two and four times as fine. For longer waves than were calculated, both are taken to fall as the square of the frequency. What the full solution of the Boltzmann equation adds to the relaxation times' result was taken from a mesh of 9,261 wavevectors, and the tunnelling between branches was added."], "known_error": "This method missed our pass mark against measurements at 300 K. For 11 impurities that give few free carriers, r²SCAN's added thermal resistivity is typically off by a factor of 1.6, either way, where the mark was 1.5. The worst three are off by 2.5 to 3, and the conductivity itself typically by 22%. Of 21 pairs of their samples that differ clearly, 15 are in the right order. A twelfth impurity gave no result. It's much worse for dopants that give free carriers. For five in Si, 3C-SiC and GaN, the measured added resistivity is typically four times r²SCAN's, and can be far more, probably because the carriers' own scattering is left out. So these values aren't those of a crystal with that many free carriers. The change in the force constants is cut off beyond the nearest atoms, in every method alike. Against r²SCAN's own forces for a frozen sound wave, on ten dopants, that put the bonds' part of the scattering off by about 10% in the middle of the acoustic band, and by a typical factor of 1.5 (2.7 at worst) at the lowest frequencies tested, either way. Against published calculations of 12 defects, r²SCAN's added resistivity is within 40% for nine. For three shallow dopants it's about two to four times smaller than theirs, which we haven't explained."}, "results": {"r²SCAN": {"mean_conductivity_at_300_K_without_free_carriers_W_per_m_K": {"pure": 128, "1e17 per cm³": 125, "1e18 per cm³": 108, "1e19 per cm³": 62.4, "1e20 per cm³": 23.5, "1e21 per cm³": 8.28}, "defects_per_cm3_that_lower_it_by": {"a tenth": 5.4e+17, "half": 9.3e+18}, "with_1e20_defects_per_cm3": {"fall_at_300_K_percent": 82, "added_thermal_resistivity_at_300_K_m_K_per_kW": 35, "conductivity_at_300_K_with_part_of_the_scattering_W_per_m_K": {"the change of mass alone": 67.8, "the change of the bonds alone": 24.9}, "other_conductivities_W_per_m_K": {"at 200 K": {"pure": 194, "with_defects": 32.2}, "at 400 K": {"pure": 95.0, "with_defects": 19.6}, "at 600 K": {"pure": 61.1, "with_defects": 15.5}, "with boundaries that limit free paths to 20 nm, at 300 K": {"pure": 10.5, "with_defects": 5.86}, "with boundaries that limit free paths to 100 nm, at 300 K": {"pure": 29.5, "with_defects": 9.32}, "with boundaries that limit free paths to 1000 nm, at 300 K": {"pure": 73.1, "with_defects": 12.3}}, "below_which_half_of_the_heat_is_carried_by_relaxation_times_at_300_K": {"frequency_THz": {"pure": 2.1}, "free_path_nm": {"pure": 780}}, "mean_scattering_rates_of_phonons_at_300_K_per_ns": {"0.5 THz": {"by_their_mass_alone": 0.0084, "in_the_pure_crystal": 0.74}, "1 THz": {"by_their_mass_alone": 0.16, "in_the_pure_crystal": 1.9}, "1.5 THz": {"by_their_mass_alone": 1.2, "in_the_pure_crystal": 2.6}, "2 THz": {"by_their_mass_alone": 8.7, "in_the_pure_crystal": 4.0}, "3 THz": {"by_their_mass_alone": 48, "in_the_pure_crystal": 22}, "4 THz": {"by_their_mass_alone": 25, "in_the_pure_crystal": 33}}}, "lowest_resonance": {"frequency_THz": 0.94}, "the_guest's_neighbours": [{"to": "2 Si", "distance_Å": 2.85, "stretching_constant_eV_per_Å2": 6.4}, {"to": "1 Si", "distance_Å": 3.02, "stretching_constant_eV_per_Å2": 3.9}, {"to": "1 Si", "distance_Å": 3.04, "stretching_constant_eV_per_Å2": 3.8}, {"to": "1 Ge", "distance_Å": 3.07, "stretching_constant_eV_per_Å2": 3.0}], "Ge's_neighbours_in_the_pure_crystal": [{"to": "4 Si", "distance_Å": 2.4, "stretching_constant_eV_per_Å2": 7.3}], "principal_stiffnesses_against_moving_that_atom_alone_eV_per_Å2": {"La": [4.5, 5.5, 12.8], "Ge in the pure crystal": [12.7, 12.7, 12.7]}}, "HSE06": {"mean_conductivity_at_300_K_without_free_carriers_W_per_m_K": {"pure": 133, "1e17 per cm³": 130, "1e18 per cm³": 113, "1e19 per cm³": 65.9, "1e20 per cm³": 25.1, "1e21 per cm³": 8.91}, "defects_per_cm3_that_lower_it_by": {"a tenth": 5.6e+17, "half": 9.7e+18}, "with_1e20_defects_per_cm3": {"fall_at_300_K_percent": 81, "added_thermal_resistivity_at_300_K_m_K_per_kW": 32, "conductivity_at_300_K_with_part_of_the_scattering_W_per_m_K": {"the change of mass alone": 71.4, "the change of the bonds alone": 26.5}, "other_conductivities_W_per_m_K": {"at 200 K": {"pure": 203, "with_defects": 34.5}, "at 400 K": {"pure": 99.5, "with_defects": 20.8}, "at 600 K": {"pure": 64.4, "with_defects": 16.4}, "with boundaries that limit free paths to 20 nm, at 300 K": {"pure": 10.7, "with_defects": 6.02}, "with boundaries that limit free paths to 100 nm, at 300 K": {"pure": 30.5, "with_defects": 9.64}, "with boundaries that limit free paths to 1000 nm, at 300 K": {"pure": 75.5, "with_defects": 12.7}}, "below_which_half_of_the_heat_is_carried_by_relaxation_times_at_300_K": {"frequency_THz": {"pure": 2.2}, "free_path_nm": {"pure": 810}}, "mean_scattering_rates_of_phonons_at_300_K_per_ns": {"0.5 THz": {"by_their_mass_alone": 0.0081, "in_the_pure_crystal": 0.68}, "1 THz": {"by_their_mass_alone": 0.16, "in_the_pure_crystal": 1.9}, "1.5 THz": {"by_their_mass_alone": 1.2, "in_the_pure_crystal": 2.6}, "2 THz": {"by_their_mass_alone": 8.3, "in_the_pure_crystal": 3.8}, "3 THz": {"by_their_mass_alone": 48, "in_the_pure_crystal": 22}, "4 THz": {"by_their_mass_alone": 25, "in_the_pure_crystal": 30}}}, "lowest_resonance": {"frequency_THz": 0.96}, "the_guest's_neighbours": [{"to": "2 Si", "distance_Å": 2.83, "stretching_constant_eV_per_Å2": 6.7}, {"to": "1 Si", "distance_Å": 3.01, "stretching_constant_eV_per_Å2": 4.0}, {"to": "1 Ge", "distance_Å": 3.05, "stretching_constant_eV_per_Å2": 3.4}, {"to": "1 Si", "distance_Å": 3.05, "stretching_constant_eV_per_Å2": 3.7}], "Ge's_neighbours_in_the_pure_crystal": [{"to": "4 Si", "distance_Å": 2.4, "stretching_constant_eV_per_Å2": 7.7}], "principal_stiffnesses_against_moving_that_atom_alone_eV_per_Å2": {"La": [4.7, 5.6, 13.3], "Ge in the pure crystal": [13.1, 13.1, 13.1]}}, "PBEsol": {"mean_conductivity_at_300_K_without_free_carriers_W_per_m_K": {"pure": 107, "1e17 per cm³": 105, "1e18 per cm³": 91.5, "1e19 per cm³": 55.5, "1e20 per cm³": 21.4, "1e21 per cm³": 7.59}, "defects_per_cm3_that_lower_it_by": {"a tenth": 5.9e+17, "half": 1.1e+19}, "with_1e20_defects_per_cm3": {"fall_at_300_K_percent": 80, "added_thermal_resistivity_at_300_K_m_K_per_kW": 37, "conductivity_at_300_K_with_part_of_the_scattering_W_per_m_K": {"the change of mass alone": 61.6, "the change of the bonds alone": 22.4}, "other_conductivities_W_per_m_K": {"at 200 K": {"pure": 168, "with_defects": 29.1}, "at 400 K": {"pure": 77.5, "with_defects": 17.7}, "at 600 K": {"pure": 48.1, "with_defects": 13.8}, "with boundaries that limit free paths to 20 nm, at 300 K": {"pure": 9.7, "with_defects": 5.36}, "with boundaries that limit free paths to 100 nm, at 300 K": {"pure": 26.1, "with_defects": 8.29}, "with boundaries that limit free paths to 1000 nm, at 300 K": {"pure": 61.0, "with_defects": 10.9}}, "below_which_half_of_the_heat_is_carried_by_relaxation_times_at_300_K": {"frequency_THz": {"pure": 1.9}, "free_path_nm": {"pure": 840}}, "mean_scattering_rates_of_phonons_at_300_K_per_ns": {"0.5 THz": {"by_their_mass_alone": 0.01, "in_the_pure_crystal": 0.9}, "1 THz": {"by_their_mass_alone": 0.21, "in_the_pure_crystal": 2.1}, "1.5 THz": {"by_their_mass_alone": 1.8, "in_the_pure_crystal": 2.7}, "2 THz": {"by_their_mass_alone": 22, "in_the_pure_crystal": 7.5}, "3 THz": {"by_their_mass_alone": 27, "in_the_pure_crystal": 34}, "4 THz": {"by_their_mass_alone": 22, "in_the_pure_crystal": 35}}}, "lowest_resonance": {"frequency_THz": 0.76}, "the_guest's_neighbours": [{"to": "2 Si", "distance_Å": 2.83, "stretching_constant_eV_per_Å2": 6.0}, {"to": "1 Ge", "distance_Å": 3.0, "stretching_constant_eV_per_Å2": 3.7}, {"to": "1 Si", "distance_Å": 3.01, "stretching_constant_eV_per_Å2": 3.5}, {"to": "1 Si", "distance_Å": 3.06, "stretching_constant_eV_per_Å2": 3.1}], "Ge's_neighbours_in_the_pure_crystal": [{"to": "4 Si", "distance_Å": 2.41, "stretching_constant_eV_per_Å2": 7.2}], "principal_stiffnesses_against_moving_that_atom_alone_eV_per_Å2": {"La": [4.6, 4.8, 13.1], "Ge in the pure crystal": [12.0, 12.0, 12.0]}}}, "structure": {"host": {"cell_in_Å": {"r²SCAN": {"a": 5.553}, "HSE06": {"a": 5.546}, "PBEsol": {"a": 5.56}}, "sites_in_r²SCAN": [["Ge", "4a", 0.0, 0.0, 0.0], ["Si", "4c", 0.25, 0.25, 0.25]], "starting_structure": "a calculated one from the Materials Project"}, "the_guest's_place_in_r²SCAN_as_fractions_of_the_cell": [0.136, 0.864, 0.97], "nearby_atoms_in_r²SCAN_in_Å_from_the_guest_with_x_along_a_and_y_in_the_plane_of_a_and_b": [["La", 0.0, 0.0, 0.0], ["Si", 0.55, 2.3, 1.58], ["Si", -2.3, -0.55, 1.58], ["Si", 1.52, -1.52, -2.12], ["Si", -2.0, 2.0, -1.1], ["Ge", 2.17, -2.17, 0.18], ["Ge", -0.81, -2.03, -2.63], ["Ge", 2.03, 0.81, -2.63], ["Ge", 1.97, 0.83, 2.91], ["Ge", -0.83, -1.97, 2.91], ["Si", 3.4, -0.61, 1.56], ["Si", 0.6, -3.4, 1.56], ["Ge", 2.03, 3.59, 0.21], ["Ge", -3.59, -2.03, 0.21], ["Si", 3.4, 2.17, -1.19], ["Si", -2.17, -3.4, -1.19]]}, "notes": {"on all the methods": ["These values are for this defect alone, spread at random, with no clusters or precipitates. The higher concentrations may be far more than the crystal can dissolve.", "A charged defect comes with free carriers or with other defects that balance its charge, and their own scattering is left out, as is any heat that carriers conduct. For a shallow dopant, the free carriers can scatter more than the dopant does.", "In r²SCAN the guest has moved 1.1 Å off the site of the Ge that it replaces, so it isn't a plain substitution, and is more like an interstitial beside a vacancy.", "Spin–orbit coupling is left out.", "In r²SCAN, the added resistivity at 1e20 per cm³ changes by 2.4% without the finest mesh of wavevectors, by relaxation times, and by 0.23% if the second neighbours' own force constants come from the strain alone.", "In the small supercell, one k-point leaves a force of up to 0.31 eV/Å in r²SCAN on the structure that was relaxed with several. So the defect feels its periodic images strongly there, and the other methods' differences from r²SCAN are less sure.", "The real material's atoms are disordered, which scatters phonons strongly. This ordered model conducts much better, so a defect lowers its conductivity by a larger share.", "The pure crystal's own force constants and scattering rates were calculated once beforehand, in 105 core-hours, which the runs below leave out.", "VASP prints its BRMIX warning once in a charged cell's first, rough run, since that starts from neutral atoms' density. That one is harmless."], "on r²SCAN": ["The guest is held so loosely that it would move by 0.19 Å (root mean square) along its softest direction at 300 K, against 0.08 Å in the pure crystal. Harmonic force constants describe that poorly, so these values are rough.", "Left free, it lost some of the symmetry of r²SCAN's structure in the small supercell, but gained only 4 meV by that. The single k-point lacks that symmetry too and is the likely cause, so it was relaxed again with the symmetry held, and that is the structure used."], "on HSE06": ["The guest is held so loosely that it would move by 0.19 Å (root mean square) along its softest direction at 300 K, against 0.08 Å in the pure crystal. Harmonic force constants describe that poorly, so these values are rough."], "on PBEsol": ["The guest is held so loosely that it would move by 0.23 Å (root mean square) along its softest direction at 300 K, against 0.08 Å in the pure crystal. Harmonic force constants describe that poorly, so these values are rough.", "Left free, it lost some of the symmetry of r²SCAN's structure in the small supercell, but gained only 5 meV by that. The single k-point lacks that symmetry too and is the likely cause, so it was relaxed again with the symmetry held, and that is the structure used."]}, "run_times": ["r²SCAN relaxation in VASP, 4 runs (64 to 216 atoms): 1,022 to 1,758 s each on 32 vCPUs (AMD EPYC, Intel Xeon).", "r²SCAN relaxation in VASP (64 atoms): 92 s on 16 vCPUs (Intel Xeon).", "r²SCAN force constants in VASP (64 atoms): 2,177 s on 16 vCPUs (Intel Xeon).", "the change in the force constants, and the supercell's stability, 4 runs: 1 to 2 s each on 4 vCPUs (AMD EPYC, Intel Xeon).", "r²SCAN force constants in VASP, 7 runs (216 atoms): 846 to 1,716 s each on 32 vCPUs (AMD EPYC, Intel Xeon).", "the change in the force constants, matched between the supercells, 3 runs: 1 to 2 s each on 4 vCPUs (Intel Xeon).", "the T-matrix, and the Boltzmann equation in phono3py, 3 runs: 294 to 391 s each on 16 vCPUs (AMD EPYC, Intel Xeon).", "the scattering's phase shifts, for any resonances, 3 runs: 85 to 135 s each on 16 vCPUs (AMD EPYC, Intel Xeon).", "HSE06 relaxation in VASP (64 atoms): 635 s on 16 vCPUs (AMD EPYC).", "HSE06 force constants in VASP, 2 runs (64 atoms): 1,945 to 2,349 s each on 16 vCPUs (AMD EPYC, Intel Xeon).", "PBEsol relaxation in VASP, 2 runs (64 atoms): 172 to 256 s each on 16 vCPUs (AMD EPYC).", "PBEsol force constants in VASP (64 atoms): 566 s on 16 vCPUs (Intel Xeon)."]}